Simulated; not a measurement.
{"formula": "AgNO3", "space_group": "R3c", "property": "Bader charges", "method": {"name": "r²SCAN, with Bader's analysis of the density", "program": "our DFT code", "known_error": "In our tests on over 100 crystals, our DFT code's and VASP's mean charges of an element differed by 0.01 e in the median, and by about 0.3 e at most, in perchlorates, where our DFT code's match a calculation with all the electrons."}, "notes": ["A Bader charge is not an oxidation state: in a salt it's usually smaller, and in an alloy it also counts how the atoms share the space.", "Our own script averages the atoms' charges, and gives any maximum of the density on a bond between two like atoms of a non-metal or metalloid to those atoms.", "The remaining notes are on the crystal's structure and ground state.", "r²SCAN puts Cu's and Ag's filled d levels too high, so such a compound's gap is typically 0.8 to 1.5 eV too narrow, and can close."], "values": {"mean_charges_e": {"Ag": 0.8, "N": 0.88, "O": -0.56}, "mean_basin_volumes_Å3": {"Ag": 18.7, "N": 5.8, "O": 12.8}}, "structure": {"cell": {"a": 5.155, "c": 16.389}, "sites": [["Ag", "6a", 0, 0, 0], ["N", "6a", 0, 0, 0.2246], ["O", "18b", 0.1264, 0.398, 0.3906]], "relaxed_in": "r²SCAN", "starting_structure": "a calculated one from the Materials Project"}, "ground_state": {"method": "r²SCAN", "program": "our DFT code", "energy_above_hull_meV_per_atom": 0, "magnetic_order": "none"}, "run_times": {"this_property": ["Our DFT code, r²SCAN single point with Bader charges (10 atoms, 320 k-points): 7 s on 4 vCPUs (AMD EPYC)."]}}